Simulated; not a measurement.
{"material": "amorphous SiO₂/largely crystalline HfO₂ with an oxide layer of 75% Ge and 25% Zr", "family": "dipole layers between amorphous silica and largely crystalline hafnia", "design": {"dopant": "Zr", "codopant": "Ge", "share": 75}, "added_cations_1e14_per_cm2": {"Ge": 5.44, "Zr": 1.81}, "method": "Learned potentials made this structure. NEP89 quenched the two films, and PET-MAD relaxed them, and then, with every mass set to 25 u, melted the middle of the stack at 5000 K, held it at 3200 K for 4.5 ps, cooled it to 1400 K in 9 ps and then to 100 K, and relaxed it. r²SCAN at 500 eV (PAW, Γ point, dipole correction) then relaxed it for up to 12 steps, towards 0.12 eV/Å. Atoms tagged 0 stayed where the potentials put them, and those tagged 2 moved as one body. The undoped stacks' and crystalline oxides' values were calculated beforehand in the DFT code, with the same PAW files. A threshold shift is the vacuum step of a blank, which is the same stack with a layer of HfO₂, less this stack's.", "check_against_measurements": "This method missed its check: for six elements, differences between mean shifts were 0.32 V off, where 0.25 was allowed and predicting no change gives 0.44. That supports a large change's direction, and not its size. The other quantities are unchecked. No measured shift was compared for Ge. No measured shift was compared for Zr.", "limits": "There is no silicon channel, gate metal or fixed charge, and the layer was put at the interface by hand. The potentials have no explicit long-range electrostatics. PET-MAD's energies favour large dipoles more than r²SCAN's do, so it probably exaggerates differences between layers. The slab's free faces can set its gap. The melt's height is fixed by an assumed volume for each oxide, which the added thickness mostly repeats.", "note": "This is one small glass. Its step scatters from glass to glass by 0.6 to 1.2 V, depending on the layer, so only the mean of many is a prediction. A state's shares are as the DFT code divides it among the atoms, and another division would give other shares.", "zero_of_the_shifts": "The blank only adds HfO₂ to HfO₂, which should shift nothing, yet its vacuum step lies 0.26 ± 0.05 V from that of the stack with no layer, for an unknown cause. So the zero of these shifts is unsure by about that much, and those from the blank were mostly more negative than the measured ones. This layer's mean shift is negative from the blank and positive from the stack with no layer, so the calculation doesn't show which way it moves a threshold.", "threshold_shift_of_all_cells_V": {"mean": -0.076, "standard_error": 0.07, "cells": 124, "mean_from_the_stack_with_no_layer": 0.179}, "r2SCAN": {"vacuum_step_hafnia_less_silica_eV": -3.692, "slab_gap_eV": 0.282, "highest_filled_state_shares": {"Si": 0.07, "O": 0.93, "Hf": 0.0, "Zr": 0.0, "Ge": 0.0}, "lowest_empty_state_shares": {"Si": 0.0, "O": 0.46, "Hf": 0.54, "Zr": 0.0, "Ge": 0.0}, "threshold_shift_V": 1.908, "largest_force_left_eV_per_angstrom": 0.07, "dopants": {"Ge": {"effective_coordination_number": 4.19, "oxygen_bond_angstrom": 1.778, "share_of_its_oxygens_on_Si": 0.38, "share_of_its_oxygens_on_Hf": 0.5}, "Zr": {"effective_coordination_number": 5.26, "oxygen_bond_angstrom": 2.074, "share_of_its_oxygens_on_Si": 0.25, "share_of_its_oxygens_on_Hf": 0.5}}, "Si_O_Si_bridges": 41, "oxygens_on_one_Si": 14, "O_O_bonds": 0}, "structure_from_the_learned_potentials": {"cell_angstrom": [10.5, 10.5, 29.0], "elements": "Si Si Si O O Si O Si O O O O O Si O Si O Si O O O Si O O Si O O O O O Si Si Si O Si Si O Si O O O O Si O Si O O O O O Si Si O O O Si Si O O O Si O O Si O O O O O O O O O O Hf O Hf Hf Hf O O Hf O O O O O O Hf Hf O Hf Hf O O Hf Hf O O Hf Hf Hf O O O Hf O Hf O Hf Hf O O O O O Hf O O Hf O O O O O O O O O O Hf O O O O O Hf O O Hf O O O Hf Zr O O O O Ge O O Ge O O O O O Ge O Ge Ge O O O O Ge Zr", "tags": "011111111000010101011101111100100011001111100111110000000001000010010111211122221121122112212122121221212111221211121122111121211211222121222221111111111111111111111111", "positions_angstrom": [[6.223, 4.49, 6.462], [5.458, 4.537, 9.272], [10.042, 3.451, 11.579], [5.761, 1.87, 12.675], [9.238, 7.268, 13.071], [2.507, 5.673, 8.546], [1.17, 4.864, 9.103], [1.344, 8.206, 15.283], [2.561, 7.04, 9.52], [4.187, 0.811, 5.811], [7.568, 8.087, 5.913], [6.368, 3.982, 7.99], [7.666, 4.291, 5.714], [9.519, 0.468, 12.606], [9.73, 7.758, 7.394], [4.854, 2.319, 11.393], [4.166, 2.169, 8.005], [6.895, 1.528, 13.798], [9.373, 4.705, 7.648], [8.868, 4.36, 12.276], [3.449, 2.87, 12.004], [2.651, 9.018, 12.67], [4.89, 8.663, 6.266], [0.047, 7.498, 15.804], [9.491, 7.963, 11.612], [6.132, 5.929, 9.844], [8.274, 7.199, 10.787], [10.017, 1.857, 11.939], [3.679, 10.112, 8.105], [10.27, 10.38, 7.122], [6.908, 9.439, 8.907], [9.988, 9.17, 8.135], [6.169, 7.696, 6.722], [6.127, 0.39, 8.287], [6.669, 7.257, 10.569], [4.609, 6.723, 12.771], [9.416, 6.224, 5.364], [9.2, 7.764, 5.859], [9.668, 3.458, 10.005], [1.573, 8.244, 13.657], [7.81, 8.532, 15.769], [0.281, 7.474, 10.798], [1.537, 8.162, 10.002], [8.571, 9.499, 8.813], [10.389, 3.931, 8.661], [6.192, 6.79, 12.169], [6.406, 8.9, 10.416], [5.6, 3.462, 10.507], [2.445, 6.011, 7.016], [2.784, 10.491, 13.36], [9.216, 4.729, 6.018], [3.746, 9.859, 6.485], [6.428, 7.874, 8.345], [5.076, 3.48, 5.856], [2.205, 9.547, 5.944], [0.645, 10.102, 5.788], [0.906, 2.618, 6.119], [0.977, 9.071, 8.756], [0.717, 1.18, 5.316], [3.904, 4.854, 8.976], [3.995, 2.358, 6.385], [5.842, 6.102, 6.424], [2.51, 2.918, 5.993], [4.596, 0.791, 8.768], [4.541, 1.056, 10.376], [0.59, 2.769, 7.739], [10.373, 3.712, 5.442], [2.182, 9.144, 11.142], [10.183, 8.895, 5.093], [7.988, 0.615, 13.042], [4.066, 8.235, 12.672], [3.607, 5.687, 12.009], [9.732, 4.63, 22.085], [8.236, 0.128, 20.223], [0.901, 3.231, 16.261], [5.033, 4.002, 15.824], [0.983, 0.495, 22.378], [6.232, 8.403, 23.474], [2.728, 3.157, 23.477], [6.232, 9.877, 22.085], [4.661, 0.509, 20.245], [1.224, 2.756, 19.903], [6.231, 1.905, 21.892], [1.103, 0.804, 20.258], [4.377, 6.12, 20.278], [4.48, 1.86, 23.85], [0.982, 1.865, 23.85], [5.026, 8.412, 19.325], [5.082, 2.45, 19.801], [9.731, 3.159, 23.477], [2.733, 9.88, 22.091], [9.499, 8.84, 19.897], [6.228, 3.156, 23.476], [2.72, 7.475, 15.852], [0.982, 7.113, 23.85], [9.735, 8.408, 23.479], [6.37, 9.99, 19.568], [2.732, 1.907, 21.891], [7.916, 5.559, 20.237], [4.481, 0.493, 22.376], [4.479, 5.742, 22.37], [7.986, 5.795, 13.183], [6.235, 7.154, 21.888], [3.157, 3.335, 19.677], [7.977, 1.86, 23.848], [1.298, 10.439, 18.409], [7.462, 3.159, 17.08], [3.27, 5.153, 18.796], [7.982, 7.11, 23.843], [0.981, 5.747, 22.374], [6.311, 6.629, 19.458], [0.978, 4.307, 23.903], [6.938, 2.055, 19.353], [5.003, 9.091, 16.188], [9.579, 2.177, 16.61], [4.48, 4.302, 23.898], [9.625, 5.188, 19.219], [2.225, 6.809, 18.911], [9.738, 1.91, 21.893], [2.732, 8.406, 23.477], [5.39, 4.395, 18.707], [0.944, 4.871, 20.097], [7.507, 8.296, 19.841], [9.645, 7.213, 18.66], [7.98, 4.303, 23.899], [4.815, 1.996, 17.862], [9.734, 9.88, 22.09], [4.383, 6.47, 17.416], [9.586, 4.925, 17.254], [6.231, 4.627, 22.085], [3.006, 8.103, 20.016], [9.84, 10.202, 18.315], [4.483, 7.108, 23.843], [2.73, 7.157, 21.89], [9.742, 7.159, 21.891], [1.949, 1.959, 15.223], [7.98, 5.742, 22.372], [1.091, 8.913, 19.937], [2.728, 4.63, 22.088], [7.981, 0.492, 22.377], [4.484, 9.55, 23.902], [7.98, 9.552, 23.902], [0.984, 9.556, 23.907], [8.592, 1.599, 18.367], [3.676, 5.383, 15.572], [1.393, 1.953, 18.028], [7.03, 10.448, 17.703], [8.057, 5.423, 15.132], [4.905, 6.286, 14.271], [2.594, 4.296, 12.51], [10.172, 3.873, 14.864], [7.121, 6.542, 17.71], [6.634, 9.742, 16.104], [2.449, 4.571, 14.234], [6.369, 0.616, 15.047], [0.981, 4.132, 11.897], [7.533, 2.907, 14.37], [2.336, 4.536, 17.049], [1.56, 0.467, 14.52], [9.542, 9.592, 11.711], [8.604, 3.592, 15.662], [5.724, 3.353, 17.242], [1.492, 9.773, 15.874], [2.956, 9.25, 18.122], [9.728, 3.026, 19.277], [10.453, 0.246, 13.907], [3.885, 8.146, 17.078], [8.751, 6.89, 16.612]]}, "structure_after_r2SCAN": {"cell_angstrom": [10.5, 10.5, 29.0], "elements": "Si Si Si O O Si O Si O O O O O Si O Si O Si O O O Si O O Si O O O O O Si Si Si O Si Si O Si O O O O Si O Si O O O O O Si Si O O O Si Si O O O Si O O Si O O O O O O O O O O Hf O Hf Hf Hf O O Hf O O O O O O Hf Hf O Hf Hf O O Hf Hf O O Hf Hf Hf O O O Hf O Hf O Hf Hf O O O O O Hf O O Hf O O O O O O O O O O Hf O O O O O Hf O O Hf O O O Hf Zr O O O O Ge O O Ge O O O O O Ge O Ge Ge O O O O Ge Zr", "tags": "011111111000010101011101111100100011001111100111110000000001000010010111211122221121122112212122121221212111221211121122111121211211222121222221111111111111111111111111", "positions_angstrom": [[6.223, 4.49, 6.462], [5.368, 4.505, 9.206], [9.898, 3.358, 11.509], [5.587, 1.847, 12.625], [9.13, 7.15, 12.943], [2.414, 5.608, 8.461], [1.141, 4.812, 9.223], [1.269, 8.048, 15.235], [2.542, 6.981, 9.456], [4.187, 0.811, 5.811], [7.568, 8.087, 5.913], [6.368, 3.982, 7.99], [7.666, 4.291, 5.714], [9.364, 0.357, 12.497], [9.73, 7.758, 7.394], [4.736, 2.318, 11.323], [4.166, 2.169, 8.005], [6.744, 1.385, 13.646], [9.373, 4.705, 7.648], [8.684, 4.264, 12.158], [3.304, 2.857, 11.875], [2.557, 8.898, 12.648], [4.89, 8.663, 6.266], [-0.014, 7.295, 15.752], [9.412, 7.864, 11.486], [6.014, 5.914, 9.738], [8.184, 7.127, 10.656], [9.874, 1.773, 11.908], [3.679, 10.112, 8.105], [10.27, 10.38, 7.122], [6.916, 9.48, 8.894], [9.988, 9.17, 8.135], [6.169, 7.696, 6.722], [6.127, 0.39, 8.287], [6.584, 7.265, 10.367], [4.537, 6.651, 12.635], [9.416, 6.224, 5.364], [9.2, 7.764, 5.859], [9.602, 3.349, 9.933], [1.471, 8.101, 13.616], [7.67, 8.338, 15.603], [0.218, 7.388, 10.7], [1.507, 8.076, 9.936], [8.571, 9.499, 8.813], [10.389, 3.931, 8.661], [6.086, 6.785, 12.002], [6.386, 8.935, 10.38], [5.519, 3.461, 10.482], [2.212, 5.879, 6.97], [2.619, 10.376, 13.331], [9.216, 4.729, 6.018], [3.746, 9.859, 6.485], [6.428, 7.874, 8.345], [5.076, 3.48, 5.856], [2.205, 9.547, 5.944], [0.645, 10.102, 5.788], [0.906, 2.618, 6.119], [0.977, 9.071, 8.756], [0.717, 1.18, 5.316], [3.827, 4.787, 8.901], [3.995, 2.358, 6.385], [5.842, 6.102, 6.424], [2.51, 2.918, 5.993], [4.596, 0.791, 8.768], [4.489, 1.022, 10.361], [0.59, 2.769, 7.739], [10.373, 3.712, 5.442], [2.132, 9.019, 11.122], [10.183, 8.895, 5.093], [7.805, 0.478, 12.845], [3.99, 8.16, 12.732], [3.469, 5.681, 11.882], [9.449, 4.439, 21.88], [7.975, -0.087, 20.04], [0.741, 3.142, 16.111], [4.892, 3.851, 15.665], [0.7, 0.304, 22.173], [5.948, 8.212, 23.27], [2.444, 2.966, 23.272], [5.948, 9.686, 21.88], [4.41, 0.304, 20.038], [0.987, 2.572, 19.727], [5.948, 1.714, 21.687], [0.825, 0.628, 20.063], [4.137, 5.978, 20.09], [4.196, 1.669, 23.645], [0.698, 1.674, 23.645], [4.772, 8.23, 18.899], [4.848, 2.254, 19.606], [9.448, 2.968, 23.272], [2.45, 9.689, 21.886], [9.235, 8.646, 19.676], [5.945, 2.965, 23.272], [2.666, 7.372, 15.809], [0.698, 6.922, 23.646], [9.451, 8.217, 23.274], [6.145, 9.845, 19.319], [2.449, 1.716, 21.687], [7.642, 5.373, 20.043], [4.198, 0.302, 22.172], [4.196, 5.551, 22.165], [7.816, 5.738, 12.983], [5.951, 6.963, 21.683], [2.934, 3.157, 19.509], [7.694, 1.67, 23.643], [1.052, 10.28, 18.182], [7.302, 3.007, 16.947], [3.066, 4.971, 18.61], [7.699, 6.92, 23.639], [0.698, 5.556, 22.169], [6.07, 6.396, 19.144], [0.694, 4.116, 23.698], [6.694, 1.791, 19.159], [4.879, 8.908, 16.042], [9.404, 2.024, 16.435], [4.197, 4.111, 23.693], [9.362, 4.989, 19.026], [1.999, 6.63, 18.696], [9.454, 1.719, 21.688], [2.449, 8.215, 23.272], [5.198, 4.189, 18.559], [0.68, 4.705, 19.916], [7.218, 8.11, 19.57], [9.424, 7.016, 18.497], [7.696, 4.112, 23.694], [4.613, 1.809, 17.664], [9.451, 9.689, 21.885], [4.289, 6.276, 17.333], [9.495, 4.721, 17.066], [5.947, 4.436, 21.88], [2.708, 7.934, 19.811], [9.593, 10.025, 18.118], [4.2, 6.918, 23.639], [2.447, 6.966, 21.685], [9.459, 6.968, 21.686], [1.763, 1.829, 15.112], [7.697, 5.551, 22.168], [0.824, 8.729, 19.728], [2.445, 4.439, 21.883], [7.698, 0.301, 22.172], [4.2, 9.359, 23.697], [7.697, 9.361, 23.698], [0.7, 9.365, 23.702], [8.386, 1.428, 18.139], [3.605, 5.304, 15.397], [1.168, 1.807, 17.866], [6.88, 10.281, 17.486], [7.951, 5.271, 14.934], [4.911, 6.076, 14.086], [2.453, 4.286, 12.354], [10.046, 3.706, 14.681], [7.027, 6.223, 17.489], [6.492, 9.565, 15.893], [2.361, 4.536, 14.093], [6.212, 0.434, 14.864], [0.799, 4.065, 11.915], [7.417, 2.716, 14.259], [2.222, 4.399, 16.857], [1.352, 0.333, 14.43], [9.461, 9.49, 11.607], [8.474, 3.441, 15.481], [5.556, 3.164, 17.066], [1.276, 9.64, 15.807], [2.717, 9.13, 17.986], [9.48, 2.845, 19.115], [10.238, 0.115, 13.846], [3.848, 8.022, 17.099], [8.633, 6.7, 16.384]]}, "run_times": ["melt and quench of 2 cells with the learned potential PET-MAD, 64 runs (168 atoms): 2,061 to 5,232 s each on 4 vCPUs (AMD EPYC, Intel Xeon).", "r²SCAN relaxation, 128 runs (168 atoms): 105 to 713 s each on 16 vCPUs (AMD EPYC, Intel Xeon).", "HSE06 single point, 3 runs (168 atoms): 410 to 518 s each on 16 vCPUs (AMD EPYC)."]}